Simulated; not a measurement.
{"property": "capture of carriers at a defect's level", "host": "β-Ga₂O₃", "formula": "Ga2O3", "space_group": "C2/m", "defect": "N on a site of O", "symbol": "N_O", "level": "(+4/+3)", "lies_on": "site 1 of O's 3 kinds (3 Ga at a mean 1.91 Å in the crystal)", "series": ["Capture at the levels of N_O in β-Ga₂O₃", "Capture at the (+4/+3) level of N_O in β-Ga₂O₃, alone and with a neighbouring defect", "Capture at the (+4/+3) level of defects on a site of O in β-Ga₂O₃", "Capture at the (+4/+3) level of N on an anion's site, in several hosts"], "method": "Every value is calculated by DFT, and not measured, in our plane-wave PAW DFT code. Each is under its method's name: the screened hybrid HSE06; DD-r²SCAN, which is r²SCAN with a share of 1/ε∞ = 0.265 of unscreened exact exchange; the middle-range hybrid HISS; or plain r²SCAN, whose gap is too narrow. The cell has 170 sites, on r²SCAN's lattice, with one mean-value k-point and smooth cutoffs centred on 510 eV (HSE06 and HISS) and 540 eV (DD-r²SCAN and r²SCAN). Each charge's start came from a search of many sites, shapes and spins in r²SCAN and HSE06, on an earlier build. HSE06 relaxed those starts. To find two states that a downhill path joins, one charge's structure is then given the other charge and relaxed. Each method relaxed both states at those spins, and followed each along the line through the minima, with closed shells kept unpolarised. Lower electronic states were searched for at both minima's structures, and not at the other points. The points take a looser SCF tolerance than the default, which moved a test's energy by under 0.2 meV. Where the carrier leaves its orbital on the defect, the difference of the two curves is extended as a straight line. Levels have Kumagai and Oba's correction (Phys. Rev. B 89, 195205), and count from that method's own band edges. The ions beyond the cell are added, as a second vibration that a point charge displaces, to the relaxation energies, Huang–Rhys factors, light, barriers and cross-sections. Cross-sections follow Alkauskas, Yan and Van de Walle (Phys. Rev. B 90, 075202), on each method's anharmonic curves. All take HSE06's electron–phonon coupling with the bands within 26 meV of the edge, uncorrected for the cell's charge, and a point charge's Sommerfeld factor at HSE06's harmonic mean mass. That analysis is by our own code. There is no spin–orbit coupling, dispersion term, vibrational entropy or narrowing of the gap by vibrations.", "lab_check": {"result": "This kind missed most of the marks that were set before it was compared with measurements. Only its levels passed. The figures are HSE06's, mostly for Si, Ge and GaN, and no gate oxide or silicon nitride was checked.", "levels": "Passed in HSE06 and DD-r²SCAN, and missed in the other two. 55 of 57 were found, and missed by 0.13 eV on average (10% of the gap), and by up to 0.67. DD-r²SCAN's missed by 0.13, HISS's by 0.18 and r²SCAN's by 0.28. Differences within a host missed by 0.14 eV, which is 90% of their mean size, though those over 0.2 eV had the right sign in 93% of pairs. The only three in oxides (Ga₂O₃ and ZnO) were all about 0.4 eV too shallow (34 to 71% of their depth). HSE06's gaps of GaN and AlN are 8% too narrow, and the other hybrids' 5 to 16% too wide. Oxides' gaps may be further off.", "relaxation_energies": "Missed. 20 were too large by 0.17 eV on average (53% of the measured mean), as an offset and not a factor, and the other hybrids' were larger still. In GaN about 0.07 eV of that comes from how the measured ones are defined. Changes within a host were good to 28%, and those over 0.1 eV had the right sign in 96% of pairs. Ten phonon energies were 37% too low, largely as they leave out the ions beyond the cell.", "light": "Missed. All 16 energies were too low, by 0.45 eV on average (17%; DD-r²SCAN's missed by 12% and HISS's by 11%) and by up to 1.3 in ZnO, though changes over 0.2 eV within a host all had the right sign. Ten widths in GaN were within 11% on average, but their order was unreliable.", "cross_sections": "Missed badly. 30 of 44 got a value. The 16 that release under three times their relaxation energy were off by a median factor of 10, and by up to 10⁵. The other 14 were off by a median factor of about 6,000, and by up to 10¹⁰ or more, nearly all too low, as were all 7 at attractive centres.", "barriers": "Missed. The cross-sections' own had a value for only 11, which missed by 0.02 eV on average, or as much as their size. Of the 16 classical barriers on the curves, 8 were under 0.1 eV, and the rest were 0.12 to 2.3 eV. So a high barrier or a small cross-section here doesn't show that the real capture is slow."}, "known_error": "A random sample, of 69 levels of 25 defects, was repeated in HSE06 in a cell about twice as large, at one k-point. In gaps over 2 eV the levels moved by 0.3% of the gap on average, the relaxation energies by 1.5% of their mean and the barriers by 5% of theirs. In narrower gaps those were 1.3%, 7% and 27%, the last mostly in a few cases. Cross-sections typically moved under twofold, but at worst by over 10⁵ (in Ge). By the later, fuller set of those repeats, about one in nine distances between the minima, and one in seven Huang–Rhys factors, moved by 10% or more. Searching 26 crossings in all coordinates changed their barriers by about 20% of their mean, and lowered 5 by over 0.1 eV. In a small cell, VASP's HSE06 repeated 172 sums of the two relaxation energies to 0.3% of their mean in the wider gaps, and to 0.5% in the narrower. In one more it ended in another electronic state, and was 55% higher. A barrier that rests on an extended curve is rough. Searching 61 defects again, with three times the random moves, found a lower state at 7 of their 183 stable charges (4%).", "definitions": "Q is the mass-weighted distance along the straight line from the higher charge's minimum (x = 0) to the lower's (x = 1). A charge's relaxation energy is its energy at the other's structure above its own minimum. Its phonon energy is from the cell's curvature along Q about that minimum, and its Huang–Rhys factor counts the phonons in its relaxation. A barrier on the curves is the least classical energy at which the two states meet, with the carrier at its band's edge. Tunnelling or a crossing off the line can make a real activation energy far lower, and a repulsive centre's field adds to it. Marcus's is (released − λ)²/4λ, for the mean relaxation energy λ, where the two are within twofold. A capture is inverted if it releases more than the final charge's relaxation energy. Light's energies are vertical ones, between the level and that band's edge. They're given where they lie in the gap and both charges keep the carrier on the defect, and don't show that it glows. A width is at half height, for a Gaussian. It takes one vibration along the line for all those in the cell, and so is narrower than they would give wherever soft and stiff ones both take part. A cross-section is for direct capture by many phonons alone, into one final structure, and is the coefficient over √(3kT/m), with the density-of-states mass. It leaves out capture through excited or hydrogen-like states, other vibrations, Auger capture and light, so a real one can be far larger. The carrier is taken to be in its band, though many oxides trap holes by themselves. A host's atom between the sites, with an empty site beside it, has sometimes just swung aside by about 1 Å, with its bonds whole. A small v is a vacancy.", "notes_with_values_in_HSE06_unless_they_name_another_method": ["In this host HSE06 traps a hole with no defect, about 0.24 eV from its band's edge. So a defect binds one only by as much as its level is deeper than that.", "Some of these results are doubtful; see the notes after them."], "band_gap_eV": {"HSE06": 4.21, "DD-r²SCAN": 5.54, "HISS": 5.39, "r²SCAN": 3.02}, "level_above_valence_band_eV": {"HSE06": 1.09, "DD-r²SCAN": 1.86, "HISS": 1.77, "r²SCAN": 0.19}, "distance_between_the_minima_u½Å": {"HSE06": 3.29, "DD-r²SCAN": 3.27, "HISS": 3.27, "r²SCAN": 3.18}, "longest_move_of_an_atom_Å": {"HSE06": 0.32, "DD-r²SCAN": 0.33, "HISS": 0.32, "r²SCAN": 0.32}, "part_of_each_relaxation_energy_from_ions_beyond_the_cell_eV": 0.3, "states": [{"charge": 4, "net_spin_μB": 1, "structure_in_HSE06": "One N lies between the sites, with 2 O at 1.32 to 1.35 Å and 1 Ga at 2.15 Å. A 3-fold site of O is empty, 1.62 Å from the N. Of the host's other atoms, these have drawn apart: Ga–O from 1.94 to 2.58 Å and Ga–O from 1.94 to 3.06 Å.", "relaxation_is_a_rough_one_from_an_extended_curve_in": "r²SCAN", "relaxation_energy_eV": {"HSE06": 1.74, "DD-r²SCAN": 1.84, "HISS": 1.88, "r²SCAN": 1.49}, "phonon_energy_meV": {"HSE06": 32, "DD-r²SCAN": 33, "HISS": 33, "r²SCAN": 32}, "Huang_Rhys_factor": {"HSE06": 49.0, "DD-r²SCAN": 50.0, "HISS": 51.0, "r²SCAN": 41.0}}, {"charge": 3, "net_spin_μB": 0, "structure_in_HSE06": "One N lies between the sites, with 2 O at 1.42 to 1.46 Å and 2 Ga at 2.01 to 2.24 Å. A 3-fold site of O is empty, 1.34 Å from the N. Of the host's other atoms, these have drawn apart: Ga–O from 1.94 to 2.74 Å and Ga–O from 1.94 to 2.93 Å.", "relaxation_energy_eV": {"HSE06": 1.67, "DD-r²SCAN": 1.75, "HISS": 1.76, "r²SCAN": 1.58}, "phonon_energy_meV": {"HSE06": 37, "DD-r²SCAN": 37, "HISS": 37, "r²SCAN": 36}, "Huang_Rhys_factor": {"HSE06": 41.0, "DD-r²SCAN": 43.0, "HISS": 43.0, "r²SCAN": 39.0}}], "electron_capture": {"reaction": "N_O(+4) + e⁻ → N_O(+3)", "centre": "attractive", "energy_released_eV": {"HSE06": 3.12, "DD-r²SCAN": 3.68, "HISS": 3.62, "r²SCAN": 2.83}, "barrier_rests_on_an_extended_curve_in": "r²SCAN", "Marcus's_barrier_eV": {"HSE06": 0.29, "DD-r²SCAN": 0.5, "HISS": 0.44, "r²SCAN": 0.27}, "emitted_light_eV": {"HSE06": 1.44, "DD-r²SCAN": 1.93, "HISS": 1.86, "r²SCAN": 1.25}, "its_width_at_0_K_eV": {"HSE06": 0.57, "DD-r²SCAN": 0.59, "HISS": 0.59, "r²SCAN": 0.56}, "absorbed_light_that_frees_the_carrier_eV": {"DD-r²SCAN": 5.53}, "doubts_on_the_cross_section": "With the coupling at N_O(+4) instead, HSE06 gives 4.8e-18 cm². An attractive centre often captures much faster through its hydrogen-like states.", "direct_multiphonon_cross_section_at_300_K_cm²": {"HSE06": 2.1e-20, "DD-r²SCAN": 2.2e-23, "HISS": 1.1e-22, "r²SCAN": 1.5e-19}, "its_range_among_the_hybrids_in_decades": 3.0, "in_HSE06": {"coupling_eV_per_u½Å": 0.0015, "coupling_taken_at": "N_O(+3)", "Sommerfeld_factor_at_300_K": 31.0, "coefficient_at_300_K_cm³_per_s": 4.6e-13, "cross_section_cm²": {"150 K": 4.7e-21, "450 K": 9.9e-20}, "its_activation_energy_near_300_K_eV": 0.09}}, "hole_capture": {"reaction": "N_O(+3) + h⁺ → N_O(+4)", "centre": "repulsive", "energy_released_eV": {"HSE06": 1.09, "DD-r²SCAN": 1.86, "HISS": 1.77, "r²SCAN": 0.19}, "barrier_on_the_curves_eV": {"HSE06": 0.07, "DD-r²SCAN": 0.0, "HISS": 0.0}, "Marcus's_barrier_eV": {"HSE06": 0.06, "DD-r²SCAN": 0.0, "HISS": 0.0, "r²SCAN": 0.29}, "absorbed_light_that_frees_the_carrier_eV": {"HSE06": 2.77, "DD-r²SCAN": 3.61, "HISS": 3.54, "r²SCAN": 1.77}, "doubts_on_the_cross_section": "A point charge overstates the repulsion of so heavy or weakly screened a carrier.", "direct_multiphonon_cross_section_at_300_K_cm²": {"HSE06": "under 1e-24", "DD-r²SCAN": "under 1e-24", "HISS": "under 1e-24", "r²SCAN": "under 1e-24"}, "in_HSE06": {"coupling_eV_per_u½Å": 0.0021, "coupling_taken_at": "N_O(+4)", "Sommerfeld_factor_at_300_K": 1.7e-12}}, "agreement_between_methods": {"the_level_lies": {"in the gap's lower half": "HSE06, DD-r²SCAN, HISS and r²SCAN"}, "the_lower_barrier_on_the_curves_is": {"the hole's": "HSE06, DD-r²SCAN, HISS and r²SCAN"}, "the_electron's_capture_is": {"inverted": "HSE06, DD-r²SCAN, HISS and r²SCAN"}, "the_hole's_capture_is": {"not inverted": "HSE06, HISS and r²SCAN", "inverted": "DD-r²SCAN"}, "range_of_λ_among_the_hybrids_as_percent_of_its_mean": 6}, "atoms_in_HSE06": {"orbital_that_takes_the_carrier": "By Löwdin's projections at x = 0.5 and one k-point, which can make like atoms differ, it has 56% on N1 (mostly p), 14% on O1 (mostly p) and 11% on O2 (mostly p), and 1% on the half of the atoms that is furthest from the defect.", "bonds_and_near_distances_that_change_most_Å_from_+4_to_+3": ["Ga3–N1 2.705 → 2.239", "Ga1–N1 2.153 → 2.011", "Ga4–O2 2.029 → 1.902", "Ga3–O2 2.149 → 2.036", "N1–O2 1.345 → 1.455", "Ga5–O1 2.014 → 1.918"], "columns": "atom | place at x = 0, in Å from the defect's middle | move to x = 1, in Å | moments at x = 0 and 1, in μB | Bader charges likewise", "nearest_atoms": ["N1 | 0.38 0.59 -0.40 | -0.17 -0.12 0.25 | 0.56 0.00 | 0.16 -0.25", "O1 | 1.69 0.70 -0.57 | -0.11 -0.12 0.08 | 0.17 0.00 | -0.80 -0.89", "O2 | -0.14 1.74 0.08 | -0.08 0.11 -0.03 | 0.14 0.00 | -0.81 -0.90", "Ga1 | -0.88 -0.53 -1.73 | 0.04 0.07 0.14 | 0.01 0.00 | 1.95 1.92", "Ga2 | -0.79 -2.32 1.77 | 0.01 0.02 0.01 | 0.00 0.00 | 2.01 2.01", "Ga3 | -0.89 1.00 1.95 | 0.12 -0.04 -0.15 | 0.01 0.00 | 2.02 2.03", "Ga4 | -0.94 2.44 -1.65 | 0.01 0.00 0.04 | 0.02 0.00 | 1.98 1.98", "Ga5 | 2.56 0.91 1.24 | -0.04 -0.03 -0.08 | 0.02 0.00 | 1.98 1.98"]}, "curves_in_HSE06": {"columns": "x | Q in u½Å | the cell's energy in eV above its own minimum, of N_O(+4) | of N_O(+3). Brackets mark a point that the curve leaves out, as one charge's electrons are changing their state there or before it, and a dash one that wasn't obtained.", "points": ["-1.52 | -5.01 | 2.591 | –", "-1.09 | -3.59 | 1.383 | (4.394)", "-0.69 | -2.27 | 0.581 | 3.241", "-0.32 | -1.04 | 0.128 | 2.194", "0.00 | 0.00 | 0.000 | 1.378", "0.25 | 0.82 | 0.086 | 0.826", "0.50 | 1.64 | 0.353 | 0.390", "0.75 | 2.47 | 0.808 | 0.103", "1.00 | 3.29 | 1.442 | 0.000", "1.30 | 4.26 | (2.165) | 0.162", "1.56 | 5.14 | – | 0.623", "1.82 | 6.00 | – | 1.428", "2.08 | 6.84 | – | 2.639"]}, "host_crystal": {"primitive_cell_Å": ["0.0000 3.0398 0.0000", "-1.3888 0.0000 5.6410", "6.1283 -1.5199 0.0022"], "supercell_matrix": [[-2, -2, -1], [-4, 1, 0], [1, -1, -2]], "nearest_image_Å": 12.6, "means_over_directions_in_r²SCAN": {"optical_permittivity": 3.78, "static_permittivity": 11.0, "mean_longitudinal_optical_phonon_meV": 80}, "masses_of_one_band_and_valley_in_HSE06": {"electron": {"density_of_states": 0.27, "harmonic_mean": 0.27}, "hole": {"density_of_states": 3.7, "harmonic_mean": 3.6}}}, "notes_on_the_results": {"notes_with_values_in_HSE06_unless_they_name_another_method": ["In N_O(+4), N has left its site.", "The search for starts, in HSE06 or r²SCAN, met a state a little under its own lowest N_O(+4), at this charge or another, in which the host had rearranged further or another defect had formed. That state wasn't taken as a start.", "In N_O(+3), N has left its site.", "N_O(+3) is never the lowest charge (a negative U), by at least 0.10 eV: +4 and +2 are equal at 0.99 eV from the valence band's edge.", "In the search for starts N_O(+3) had another spin within 0.1 eV, so its spin is undecided.", "In r²SCAN the search's lowest N_O(+3) had a net spin of 2 μB, but that method's values here are at HSE06's spin."]}, "run_times": ["HSE06 relaxation and search for lower electronic states in our DFT code, 3 runs (170 atoms): 21 to 23 s each on one H200.", "HSE06 in our DFT code: both charges' relaxations, the points of both curves, and the searches for lower electronic states (170 atoms): 158 s on one H200.", "HSE06 relaxation of the perfect supercell, and band edges in the primitive cell, in our DFT code (170 atoms): 19 s on one H200.", "HSE06 electron–phonon couplings with the band edges in our DFT code (170 atoms): 158 s on one H200.", "DD-r²SCAN in our DFT code: both charges' relaxations, the points of both curves, and the searches for lower electronic states (170 atoms): 221 s on one H200.", "DD-r²SCAN relaxation of the perfect supercell, and band edges in the primitive cell, in our DFT code (170 atoms): 17 s on one H200.", "HISS in our DFT code: both charges' relaxations, the points of both curves, and the searches for lower electronic states (170 atoms): 216 s on one H200.", "HISS relaxation of the perfect supercell, and band edges in the primitive cell, in our DFT code (170 atoms): 51 s on one H200.", "r²SCAN in our DFT code: both charges' relaxations, the points of both curves, and the searches for lower electronic states (170 atoms): 574 s on 32 vCPUs (AMD EPYC).", "r²SCAN relaxation of the perfect supercell, and band edges in the primitive cell, in our DFT code (170 atoms): 20 s on 32 vCPUs (AMD EPYC)."]}